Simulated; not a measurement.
{"formula": "SrZn2In5", "space_group": "Immm", "property": "electric field gradients and quadrupole couplings", "method": {"name": "r²SCAN", "program": "dft", "known_error": "In our tests on 74 crystals, 83 quadrupole couplings of various elements lay typically 10% from the measured ones, and within 25% four times in five, though small ones can be far off."}, "notes": ["The gradients are for atoms at rest. Vzz is the tensor's principal value of largest size. A coupling is the size of eQVzz/h, for the isotope's tabulated quadrupole moment Q (Stone, IAEA, INDC(NDS)-0833, 2021). A site's number counts its element's sites in the structure's order.", "Spin–orbit coupling is left out, which can move the gradients at and beside In. In our tests it moved some heavy elements' by next to nothing, and Bi's in Bi₂Se₃ by over half."], "caution": "Some of these results are doubtful; see the notes after them.", "values": {"sites": {"Sr": {"Vzz_1e21_V_per_m2": -0.84, "asymmetry": 0.52, "isotope": "87Sr", "quadrupole_coupling_size_MHz": 6.2, "highest_NQR_line_MHz": 1.01}, "Zn": {"Vzz_1e21_V_per_m2": 1.73, "asymmetry": 0.68, "isotope": "67Zn", "quadrupole_coupling_size_MHz": 5.1, "highest_NQR_line_MHz": 1.42}, "In1": {"Vzz_1e21_V_per_m2": 8.21, "asymmetry": 0.59, "Vzz_axis": "along a", "isotope": "115In", "quadrupole_coupling_size_MHz": 153, "highest_NQR_line_MHz": 24.8}, "In2": {"Vzz_1e21_V_per_m2": -7.42, "asymmetry": 0.27, "Vzz_axis": "at 16° to its shortest bond (to Zn)", "isotope": "115In", "quadrupole_coupling_size_MHz": 138, "highest_NQR_line_MHz": 22.9}}}, "structure": {"cell": {"a": 4.646, "b": 7.869, "c": 10.917}, "sites": [["Sr", "2a", 0, 0, 0], ["Zn", "4j", 0.5, 0, 0.2483], ["In", "2d", 0.5, 0, 0.5], ["In", "8l", 0, 0.193, 0.3555]], "relaxed_in": "r²SCAN", "starting_structure": "a calculated one from the Alexandria database"}, "ground_state": {"method": "r²SCAN", "program": "dft", "energy_above_hull_meV_per_atom": 76, "magnetic_order": "none"}, "notes_on_the_results": {"notes": ["By Löwdin's projections, In1's p orbital along the axis of Vzz holds 0.59 electrons, and the two across it 0.80 each on average; In2's p orbital along the axis of Vzz holds 0.84 electrons, and the two across it 0.71 each on average. These counts move charge from anions to cations, so they compare only between sites with like neighbours, and to about 0.03 electron. In our tests such counts followed large changes of a gradient, but not always those of about 10%.", "At Sr and Zn, a coarser mesh of k-points may change the gradient by up to a quarter, or by 0.04 × 10²¹ V/m² where it is small."]}, "run_times": {"this_property": ["r²SCAN single point with electric field gradients, 2 runs (8 atoms): 9 s (1,080 k-points) and 16 s (2,160 k-points) on 16 vCPUs (AMD EPYC).", "r²SCAN single point (8 atoms, 540 k-points): 40 s on 4 vCPUs (Intel Xeon).", "Together these used 9.3 vCPU-minutes."]}}